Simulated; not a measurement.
{"material": "amorphous Fe₈₅B₅Co₅P₅", "nominal_atomic_percent": {"B": 5.0, "Co": 5.0, "Fe": 85.0, "P": 5.0}, "how_its_cells_were_made": "The learned potential PET-OMat-S 1.0 cooled 4 melts of about 100 atoms (starting temperature 2300 to 2700 K) at 66 to 190 K/ps, with its pressure corrected to DFT's, to 45% of their starting temperature, and then to 300 K in a few ps. VASP, in r²SCAN at one k-point, with collinear spin from a ferromagnetic start, then relaxed each glass's atoms and volume at 0 K. So fast a quench leaves more disorder than a real glass has, and the composition may really crystallise or unmix.", "cell": "Number 4 of 4. One cell's values scatter about the glass's.", "atoms_in_the_cell": {"B": 6, "Co": 5, "Fe": 86, "P": 5}, "structure": {"method": "A learned potential's quench, relaxed in r²SCAN by VASP.", "cubic_cell_side_angstrom": 10.593, "positions_angstrom": {"B": [[9.44, 8.78, 4.14], [10.02, 9.71, 7.09], [9.04, 5.99, 4.02], [4.18, 1.64, 6.14], [4.23, 3.85, 0.86], [2.94, 1.25, 2.37]], "Co": [[10.55, 1.47, 4.78], [8.6, 8.51, 6.13], [8.4, 10.3, 10.51], [6.61, 1.14, 3.27], [9.43, 4.83, 2.48]], "Fe": [[2.19, 8.18, 5.23], [10.37, 7.8, 7.75], [8.96, 1.68, 9.18], [3.54, 4.8, 4.1], [9.65, 7.29, 2.32], [5.23, 6.91, 8.16], [2.59, 2.08, 0.45], [8.25, 10.59, 5.15], [2.79, 2.65, 8.6], [3.89, 1.95, 4.13], [4.4, 0.63, 7.92], [3.89, 8.97, 8.56], [0.81, 1.18, 2.45], [5.19, 2.9, 7.6], [1.58, 3.15, 4.3], [7.4, 1.75, 7.13], [0.89, 3.28, 6.74], [10.54, 7.15, 4.94], [3.35, 6.81, 9.81], [0.6, 3.41, 1.44], [8.97, 1.22, 1.77], [6.51, 0.71, 9.13], [1.61, 7.36, 1.16], [7.78, 7.57, 4.02], [4.86, 2.4, 9.96], [3.93, 8.54, 0.75], [2.07, 1.21, 6.22], [4.55, 5.46, 6.28], [3.85, 10.08, 5.67], [0.17, 9.78, 5.25], [4.88, 1.98, 1.79], [8.1, 2.48, 4.92], [10.44, 10.11, 9.08], [7.31, 4.98, 4.68], [2.4, 7.26, 7.44], [7.08, 5.94, 2.39], [0.34, 5.5, 7.2], [6.27, 4.31, 0.67], [9.04, 3.49, 0.27], [7.82, 8.17, 0.87], [8.22, 9.89, 8.08], [0.84, 8.74, 3.14], [9.06, 3.64, 7.06], [3.31, 8.08, 3.06], [10.34, 9.58, 1.11], [2.37, 0.35, 9.34], [7.78, 7.5, 8.51], [0.27, 1.33, 0.1], [2.66, 4.96, 8.04], [5.8, 8.12, 2.3], [10.16, 4.47, 4.92], [2.22, 0.0, 4.0], [8.29, 5.85, 0.38], [1.02, 6.29, 9.36], [4.39, 0.16, 0.02], [1.36, 5.68, 2.97], [6.59, 7.1, 6.12], [8.8, 6.12, 6.29], [4.64, 4.72, 9.47], [5.61, 3.28, 5.26], [8.23, 9.69, 2.77], [9.23, 5.43, 8.85], [6.09, 9.01, 9.74], [2.36, 4.76, 0.2], [5.93, 0.8, 5.49], [6.07, 9.37, 7.11], [9.79, 1.12, 6.88], [5.38, 4.04, 2.93], [7.6, 3.25, 2.58], [1.67, 8.66, 9.69], [3.22, 3.43, 6.16], [6.37, 10.3, 1.32], [1.89, 5.52, 5.53], [1.63, 9.66, 7.25], [7.15, 3.3, 9.12], [5.78, 6.87, 0.17], [2.19, 10.07, 1.37], [4.4, 10.3, 2.82], [5.28, 6.52, 4.08], [6.84, 4.73, 7.11], [7.03, 1.92, 0.55], [2.86, 3.46, 2.32], [0.56, 3.78, 9.34], [9.86, 7.72, 10.2], [4.03, 5.93, 1.73], [5.91, 9.11, 4.52]], "P": [[0.03, 5.57, 0.74], [6.83, 5.54, 9.26], [9.84, 2.83, 3.22], [4.39, 7.88, 6.13], [0.73, 1.62, 8.39]]}}, "density": {"method": "The volume that VASP's r²SCAN gave after the learned potential's quench.", "known_error": "Against 31 measured amorphous metals it was 3% high on average, and its root-mean-square error in a change was 9%.", "g_per_cm3": 7.43}}